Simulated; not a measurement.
{"material": "amorphous La₁O₀.₉₁N₀.₃₉ on InSb", "family": "amorphous insulators on silicon, germanium and other cubic channels", "design": {"channel": "InSb", "host": "La", "guest": "La", "share": 0.1, "nitrogen": 0.3}, "what": "one periodic stack of partly crystallised La₁O₀.₉₁N₀.₃₉ and InSb(001), with two interfaces", "formula": "In48La71N31O72Sb40", "method": "A stack is periodic, with two abrupt interfaces on InSb(001), and has no native oxide, interlayer, hydrogen or fixed charge. Both of the channel's faces end in In. The insulator has just enough extra anions to take the electrons of the faces' cut bonds. The insulator was melted and quenched between the faces by the learned potential PET-MAD, with every mass set to 25 u, under restraints that keep the channel whole, its back bonds free of anions, the anions apart and the film unpolarised. Then r²SCAN relaxed it for up to about eight steps at one k-point, with the channel's inner planes held, and lined up the two sides by the potentials at their atoms. The insulator's edges are medians over 6 cells of the glass alone, which PET-MAD quenched and r²SCAN relaxed. They are from PBE0 with 1/ε∞ of exact exchange, in one snapshot of PET-MAD's zero-point and 300 K vibrations. The channel's edges are HSE06's at r²SCAN's lattice, with the valence edge raised as spin–orbit coupling raises r²SCAN's. The code is our DFT code, but for the channel's lattice and spin–orbit shift and the glass's ε∞, which are VASP's.", "check_against_measurements": {"summary": "This method failed its check, against internal photoemission from one group on 12 channels and photoemission from seven groups on silicon. Between channels, a change in the insulator's conduction edge over the channel's valence edge was 0.68 eV off (root mean square), where 0.5 was allowed and predicting no change gives 0.70. A change of insulator was 0.69 eV off for electrons, against 0.64, and 0.87 for holes, against 0.92. Without silica, both were about twice as far off as predicting no change. Against internal photoemission, the conduction edges of insulators other than silica lay 0.5 eV too low on silicon, on average, and 0.5 eV too high on germanium. Barriers for holes were 0.7 eV too high on average, and Al₂O₃'s and HfO₂'s on silicon 0.9 to 2.3 eV too high. Nine of the alloy channels weren't compared, SiGe among them. The channel's gap, which the barrier for electrons subtracts, is unchecked, as are the density, the permittivity and the bonds.", "properties": {}}, "caveats": ["The potential feels no long-range field, and it sets where the ions near the interface end up, and so the interface's dipole. Melting eight pairs again in r²SCAN moved their mean barriers by up to 0.7 eV, and the standard errors leave that out.", "A stack has a gap if r²SCAN gives it over 0.3 eV at its one k-point. The others are averaged in, and the mean is unsound if they are the majority.", "By our own rule, a cell is partly crystallised if its cations' strongest Bragg peak is over half a perfect crystal's. Glassy ones have 0.15 to 0.4 of it, and some lie between.", "The hybrid's gaps of these glasses can miss those of real films by about 2 eV either way. Silica's is 9.9 eV against a measured 8.9 (Afanas'ev and Stesmans, 2000)."], "caution": "Some of these results are doubtful; see the notes after them.", "this_stack": {"electron_barrier_ev": 2.602, "hole_barrier_ev": 0.182, "r2scan_gap_at_one_k_point_ev": 0.191}, "mean_of_all_stacks": {"electron_barrier_ev": 2.077, "hole_barrier_ev": 0.706, "percent_with_a_gap": 60.0}, "partly_crystallised": true, "strongest_bragg_peak_of_the_cations": 0.628, "mean_atom_of_the_channel_faces": {"bonds_to_insulator_anions": 1.875, "bonds_to_insulator_cations": 0.0, "bonds_along_the_face": 0.0, "share_with_under_four_bonds": 0.125}, "largest_force_left_ev_angstrom": 0.681, "quench_ps": 13.8, "structure_from_learned_potential": {"lattice_angstrom": [[13.113, 0.0, 0.0], [0.0, 13.113, 0.0], [0.0, 0.0, 38.481]], "sites_fractional": [["In", 0.9736, 0.9741, 0.4331], ["In", 0.2895, 0.2873, 0.4216], ["In", 0.0537, 0.5199, 0.4348], ["In", 0.2167, 0.737, 0.442], ["In", 0.5349, 0.0318, 0.4142], ["In", 0.7395, 0.1978, 0.4309], ["In", 0.4862, 0.4958, 0.415], ["In", 0.6944, 0.683, 0.4336], ["Sb", 0.1296, 0.3825, 0.3845], ["Sb", 0.3657, 0.1204, 0.3817], ["Sb", 0.1134, 0.8603, 0.39], ["Sb", 0.3537, 0.6403, 0.3876], ["Sb", 0.6313, 0.3609, 0.3829], ["Sb", 0.8796, 0.1128, 0.3863], ["Sb", 0.6296, 0.8553, 0.3889], ["Sb", 0.8698, 0.6073, 0.393], ["In", 0.0002, 0.2507, 0.3413], ["In", 0.2353, 0.9867, 0.3416], ["In", 0.989, 0.7411, 0.3437], ["In", 0.2541, 0.5069, 0.3403], ["In", 0.4985, 0.2488, 0.3399], ["In", 0.7468, 0.9915, 0.3419], ["In", 0.4947, 0.7472, 0.3424], ["In", 0.7486, 0.4976, 0.3418], ["Sb", 0.125, 0.125, 0.2982], ["Sb", 0.375, 0.375, 0.2982], ["Sb", 0.125, 0.625, 0.2982], ["Sb", 0.375, 0.875, 0.2982], ["Sb", 0.625, 0.125, 0.2982], ["Sb", 0.875, 0.375, 0.2982], ["Sb", 0.625, 0.625, 0.2982], ["Sb", 0.875, 0.875, 0.2982], ["In", 0.0, 0.0, 0.2556], ["In", 0.25, 0.25, 0.2556], ["In", 0.0, 0.5, 0.2556], ["In", 0.25, 0.75, 0.2556], ["In", 0.5, 0.0, 0.2556], ["In", 0.75, 0.25, 0.2556], ["In", 0.5, 0.5, 0.2556], ["In", 0.75, 0.75, 0.2556], ["Sb", 0.125, 0.375, 0.213], ["Sb", 0.375, 0.125, 0.213], ["Sb", 0.125, 0.875, 0.213], ["Sb", 0.375, 0.625, 0.213], ["Sb", 0.625, 0.375, 0.213], ["Sb", 0.875, 0.125, 0.213], ["Sb", 0.625, 0.875, 0.213], ["Sb", 0.875, 0.625, 0.213], ["In", 0.0, 0.25, 0.1704], ["In", 0.25, 0.0, 0.1704], ["In", 0.0, 0.75, 0.1704], ["In", 0.25, 0.5, 0.1704], ["In", 0.5, 0.25, 0.1704], ["In", 0.75, 0.0, 0.1704], ["In", 0.5, 0.75, 0.1704], ["In", 0.75, 0.5, 0.1704], ["Sb", 0.125, 0.125, 0.1278], ["Sb", 0.375, 0.375, 0.1278], ["Sb", 0.125, 0.625, 0.1278], ["Sb", 0.375, 0.875, 0.1278], ["Sb", 0.625, 0.125, 0.1278], ["Sb", 0.875, 0.375, 0.1278], ["Sb", 0.625, 0.625, 0.1278], ["Sb", 0.875, 0.875, 0.1278], ["In", 0.9997, 0.0018, 0.0857], ["In", 0.2499, 0.2519, 0.0843], ["In", 0.0031, 0.4986, 0.083], ["In", 0.2531, 0.7463, 0.0836], ["In", 0.5069, 0.996, 0.0839], ["In", 0.7415, 0.2583, 0.0845], ["In", 0.4929, 0.5059, 0.0841], ["In", 0.7574, 0.7472, 0.0842], ["Sb", 0.1304, 0.3741, 0.038], ["Sb", 0.3889, 0.1401, 0.0386], ["Sb", 0.1287, 0.8808, 0.0435], ["Sb", 0.374, 0.6263, 0.0347], ["Sb", 0.6174, 0.3869, 0.0406], ["Sb", 0.879, 0.1365, 0.0441], ["Sb", 0.6413, 0.8781, 0.0404], ["Sb", 0.893, 0.637, 0.0371], ["In", 0.0198, 0.2268, 0.9968], ["In", 0.2355, 0.0348, 0.0042], ["In", 0.9956, 0.787, 0.9921], ["In", 0.2526, 0.4908, 0.9892], ["In", 0.4739, 0.2877, 0.9917], ["In", 0.8, 0.9841, 0.0013], ["In", 0.5637, 0.7094, 0.9991], ["In", 0.7293, 0.541, 0.0006], ["O", 0.222, 0.3122, 0.7858], ["N", 0.2794, 0.8419, 0.477], ["La", 0.7693, 0.0456, 0.7927], ["N", 0.2112, 0.5879, 0.7365], ["La", 0.7467, 0.6118, 0.5552], ["O", 0.08, 0.0817, 0.7937], ["N", 0.7856, 0.4616, 0.9567], ["La", 0.7501, 0.8511, 0.6239], ["La", 0.7581, 0.0862, 0.6864], ["La", 0.2345, 0.9979, 0.6748], ["O", 0.4701, 0.2194, 0.6286], ["O", 0.8853, 0.5808, 0.6045], ["O", 0.2147, 0.223, 0.4648], ["La", 0.8234, 0.3939, 0.6], ["La", 0.5735, 0.3292, 0.6655], ["O", 0.5854, 0.5669, 0.5354], ["La", 0.2128, 0.7938, 0.5303], ["La", 0.009, 0.9471, 0.752], ["O", 0.2114, 0.1264, 0.7241], ["La", 0.2571, 0.0239, 0.7811], ["O", 0.6391, 0.4626, 0.7832], ["La", 0.0833, 0.235, 0.5731], ["La", 0.0807, 0.2202, 0.692], ["N", 0.632, 0.5043, 0.6828], ["N", 0.8983, 0.899, 0.9689], ["O", 0.9253, 0.8013, 0.7377], ["La", 0.5957, 0.1146, 0.5996], ["La", 0.5495, 0.4736, 0.9394], ["O", 0.9048, 0.1873, 0.6836], ["La", 0.9641, 0.7309, 0.5785], ["La", 0.7439, 0.8335, 0.7345], ["O", 0.2996, 0.0908, 0.8354], ["O", 0.8472, 0.5158, 0.7265], ["La", 0.3128, 0.2895, 0.5169], ["La", 0.9967, 0.4861, 0.8473], ["La", 0.5044, 0.9997, 0.7465], ["O", 0.1301, 0.3237, 0.5223], ["La", 0.1129, 0.7086, 0.8066], ["O", 0.2677, 0.9711, 0.954], ["O", 0.7737, 0.4202, 0.5367], ["La", 0.8084, 0.4647, 0.4814], ["O", 0.12, 0.5974, 0.5736], ["N", 0.9563, 0.2856, 0.9503], ["N", 0.007, 0.3827, 0.5841], ["La", 0.5323, 0.5397, 0.7354], ["O", 0.0048, 0.6044, 0.6768], ["N", 0.0313, 0.8092, 0.5278], ["O", 0.8179, 0.505, 0.8434], ["La", 0.4715, 0.8381, 0.5785], ["O", 0.7936, 0.7572, 0.6777], ["O", 0.2037, 0.3462, 0.6881], ["N", 0.6645, 0.2349, 0.7081], ["N", 0.9632, 0.3059, 0.8454], ["La", 0.2457, 0.0234, 0.4755], ["N", 0.3493, 0.9223, 0.6282], ["O", 0.2299, 0.484, 0.6303], ["O", 0.1569, 0.5857, 0.8583], ["La", 0.3637, 0.2599, 0.8241], ["La", 0.0534, 0.2553, 0.7907], ["O", 0.5963, 0.9131, 0.7033], ["La", 0.525, 0.0655, 0.5117], ["O", 0.3536, 0.1131, 0.5093], ["La", 0.536, 0.7598, 0.9063], ["La", 0.7535, 0.2204, 0.5307], ["O", 0.4819, 0.8134, 0.9646], ["O", 0.4343, 0.1691, 0.7657], ["O", 0.8242, 1.0, 0.7368], ["O", 0.0837, 0.9275, 0.6947], ["La", 0.0333, 0.5184, 0.7335], ["O", 0.1965, 0.1538, 0.6391], ["O", 0.9368, 0.8328, 0.6249], ["O", 0.6946, 0.2708, 0.5895], ["N", 0.9856, 0.5735, 0.7928], ["N", 0.1088, 0.7941, 0.952], ["La", 0.2931, 0.5214, 0.6865], ["O", 0.7462, 0.2282, 0.7956], ["La", 0.549, 0.2255, 0.8925], ["La", 0.7964, 0.5557, 0.7826], ["La", 0.5336, 0.4753, 0.8399], ["N", 0.5595, 0.2495, 0.5232], ["N", 0.8968, 0.934, 0.8131], ["La", 0.3022, 0.0783, 0.8948], ["La", 0.9825, 0.7842, 0.68], ["N", 0.638, 0.9362, 0.7801], ["La", 0.0016, 0.9846, 0.5229], ["La", 0.0489, 0.4879, 0.532], ["O", 0.1063, 0.1014, 0.9822], ["La", 0.0509, 0.5066, 0.6267], ["N", 0.0038, 0.3281, 0.7373], ["La", 0.8045, 0.5741, 0.6701], ["La", 0.8361, 0.3315, 0.7113], ["N", 0.5749, 0.2826, 0.9498], ["O", 0.7791, 0.7594, 0.8828], ["O", 0.3473, 0.446, 0.8435], ["La", 0.7577, 0.2699, 0.9546], ["La", 0.0409, 0.244, 0.4772], ["La", 0.5494, 0.7861, 0.8015], ["O", 0.9797, 0.4211, 0.4736], ["La", 0.0645, 0.9738, 0.9414], ["La", 0.3121, 0.301, 0.6331], ["O", 0.4238, 0.6467, 0.6796], ["O", 0.4742, 0.0752, 0.9135], ["O", 0.4032, 0.3754, 0.4466], ["N", 0.4179, 0.4197, 0.7611], ["La", 0.4628, 0.8365, 0.6707], ["O", 0.3579, 0.2498, 0.8879], ["O", 0.6986, 0.0516, 0.5333], ["O", 0.4869, 0.6973, 0.7562], ["La", 0.3107, 0.549, 0.578], ["La", 0.7271, 0.8727, 0.5151], ["O", 0.0649, 0.0552, 0.4708], ["La", 0.8592, 0.7719, 0.8304], ["N", 0.6352, 0.4325, 0.8872], ["N", 0.7882, 0.7903, 0.5632], ["O", 0.9315, 0.0148, 0.8958], ["La", 0.3116, 0.766, 0.7521], ["O", 0.6222, 0.6361, 0.9317], ["La", 0.2914, 0.4129, 0.9079], ["La", 0.0434, 0.9682, 0.8445], ["La", 0.2758, 0.4924, 0.7866], ["La", 0.4851, 0.6688, 0.5048], ["La", 0.3272, 0.2783, 0.7315], ["La", 0.9473, 0.7298, 0.4822], ["N", 0.7559, 0.2976, 0.4733], ["La", 0.7646, 0.3269, 0.8462], ["O", 0.3548, 0.9144, 0.7125], ["O", 0.4175, 0.527, 0.9044], ["N", 0.3681, 0.7047, 0.552], ["O", 0.6218, 0.9069, 0.9154], ["La", 0.5561, 0.4079, 0.5628], ["La", 0.9686, 0.1971, 0.8952], ["O", 0.778, 0.2283, 0.8964], ["O", 0.5743, 0.7698, 0.6239], ["O", 0.1847, 0.9816, 0.536], ["O", 0.6779, 0.5094, 0.602], ["La", 0.7967, 0.9175, 0.9156], ["N", 0.0322, 0.7874, 0.8562], ["O", 0.337, 0.7641, 0.9062], ["N", 0.5969, 0.1318, 0.4496], ["O", 0.1247, 0.0817, 0.8945], ["N", 0.1629, 0.8694, 0.7797], ["O", 0.2681, 0.2403, 0.5734], ["O", 0.4497, 0.4652, 0.6095], ["O", 0.2957, 0.6723, 0.8054], ["O", 0.5584, 0.8206, 0.5214], ["O", 0.4132, 0.3689, 0.6847], ["La", 0.3337, 0.6408, 0.8629], ["N", 0.5408, 0.2912, 0.8326], ["La", 0.2935, 0.7977, 0.9611], ["O", 0.755, 0.7078, 0.4835], ["O", 0.7177, 0.0557, 0.9601], ["O", 0.8956, 0.9124, 0.4769], ["La", 0.7658, 0.5704, 0.9013], ["La", 0.5483, 0.5889, 0.6371], ["O", 0.3815, 0.4417, 0.5373], ["La", 0.5908, 0.2832, 0.7712], ["N", 0.1635, 0.51, 0.944], ["O", 0.5101, 0.6782, 0.85], ["O", 0.4087, 0.8959, 0.7833], ["N", 0.1077, 0.6374, 0.4664], ["La", 0.0816, 0.6788, 0.905], ["La", 0.5495, 0.9981, 0.9579], ["O", 0.584, 0.5747, 0.4511], ["N", 0.4729, 0.0155, 0.5676], ["O", 0.9691, 0.1708, 0.5296], ["La", 0.3085, 0.0548, 0.582], ["La", 0.5628, 0.3075, 0.4682], ["O", 0.3733, 0.3953, 0.9665], ["O", 0.8772, 0.413, 0.6576], ["O", 0.952, 0.5521, 0.9061], ["N", 0.7027, 0.0172, 0.6335], ["O", 0.9091, 0.5927, 0.5213], ["La", 0.9784, 0.4629, 0.9586], ["O", 0.7275, 0.717, 0.7852]]}, "structure_after_r2scan": {"lattice_angstrom": [[13.113, 0.0, 0.0], [0.0, 13.113, 0.0], [0.0, 0.0, 38.481]], "sites_fractional": [["In", 0.9823, 0.9848, 0.4316], ["In", 0.2966, 0.2923, 0.4204], ["In", 0.0559, 0.5209, 0.4347], ["In", 0.2199, 0.7475, 0.4373], ["In", 0.5412, 0.0462, 0.4129], ["In", 0.7311, 0.2195, 0.4289], ["In", 0.4894, 0.5003, 0.4113], ["In", 0.6976, 0.6878, 0.4318], ["Sb", 0.1321, 0.3831, 0.3841], ["Sb", 0.3657, 0.1221, 0.3809], ["Sb", 0.1126, 0.869, 0.3863], ["Sb", 0.3564, 0.6433, 0.3849], ["Sb", 0.6294, 0.3661, 0.3801], ["Sb", 0.8744, 0.1204, 0.3867], ["Sb", 0.6274, 0.8626, 0.388], ["Sb", 0.8703, 0.6078, 0.391], ["In", 0.0003, 0.2503, 0.3426], ["In", 0.2367, 0.9893, 0.341], ["In", 0.9878, 0.7417, 0.344], ["In", 0.2537, 0.5065, 0.34], ["In", 0.4976, 0.2481, 0.3395], ["In", 0.7497, 0.9942, 0.3423], ["In", 0.4975, 0.7505, 0.3417], ["In", 0.752, 0.5, 0.3411], ["Sb", 0.125, 0.125, 0.2982], ["Sb", 0.375, 0.375, 0.2982], ["Sb", 0.125, 0.625, 0.2982], ["Sb", 0.375, 0.875, 0.2982], ["Sb", 0.625, 0.125, 0.2982], ["Sb", 0.875, 0.375, 0.2982], ["Sb", 0.625, 0.625, 0.2982], ["Sb", 0.875, 0.875, 0.2982], ["In", 0.0, 0.0, 0.2556], ["In", 0.25, 0.25, 0.2556], ["In", 0.0, 0.5, 0.2556], ["In", 0.25, 0.75, 0.2556], ["In", 0.5, 0.0, 0.2556], ["In", 0.75, 0.25, 0.2556], ["In", 0.5, 0.5, 0.2556], ["In", 0.75, 0.75, 0.2556], ["Sb", 0.125, 0.375, 0.213], ["Sb", 0.375, 0.125, 0.213], ["Sb", 0.125, 0.875, 0.213], ["Sb", 0.375, 0.625, 0.213], ["Sb", 0.625, 0.375, 0.213], ["Sb", 0.875, 0.125, 0.213], ["Sb", 0.625, 0.875, 0.213], ["Sb", 0.875, 0.625, 0.213], ["In", 0.0, 0.25, 0.1704], ["In", 0.25, 0.0, 0.1704], ["In", 0.0, 0.75, 0.1704], ["In", 0.25, 0.5, 0.1704], ["In", 0.5, 0.25, 0.1704], ["In", 0.75, 0.0, 0.1704], ["In", 0.5, 0.75, 0.1704], ["In", 0.75, 0.5, 0.1704], ["Sb", 0.125, 0.125, 0.1278], ["Sb", 0.375, 0.375, 0.1278], ["Sb", 0.125, 0.625, 0.1278], ["Sb", 0.375, 0.875, 0.1278], ["Sb", 0.625, 0.125, 0.1278], ["Sb", 0.875, 0.375, 0.1278], ["Sb", 0.625, 0.625, 0.1278], ["Sb", 0.875, 0.875, 0.1278], ["In", 0.0011, 0.0007, 0.0851], ["In", 0.2499, 0.251, 0.0847], ["In", 0.0024, 0.4989, 0.0831], ["In", 0.2542, 0.7481, 0.083], ["In", 0.5061, 0.995, 0.0832], ["In", 0.7439, 0.2563, 0.0848], ["In", 0.4936, 0.5068, 0.0846], ["In", 0.7571, 0.7465, 0.0847], ["Sb", 0.1299, 0.374, 0.0399], ["Sb", 0.3891, 0.1402, 0.0396], ["Sb", 0.1275, 0.8776, 0.0423], ["Sb", 0.3791, 0.6262, 0.035], ["Sb", 0.616, 0.3838, 0.0419], ["Sb", 0.8769, 0.1331, 0.044], ["Sb", 0.642, 0.8733, 0.0399], ["Sb", 0.8935, 0.6414, 0.0377], ["In", 0.0177, 0.2291, 0.9977], ["In", 0.236, 0.034, 0.005], ["In", 0.9949, 0.7892, 0.9889], ["In", 0.2551, 0.4894, 0.9911], ["In", 0.473, 0.287, 0.9917], ["In", 0.7949, 0.983, 1.0], ["In", 0.5479, 0.725, 0.9961], ["In", 0.7469, 0.5188, 0.004], ["O", 0.2192, 0.3269, 0.7867], ["N", 0.2764, 0.8513, 0.4729], ["La", 0.7836, 0.0545, 0.7917], ["N", 0.2056, 0.6006, 0.7324], ["La", 0.7538, 0.5936, 0.5618], ["O", 0.0537, 0.076, 0.7959], ["N", 0.7932, 0.457, 0.9581], ["La", 0.7626, 0.8314, 0.6279], ["La", 0.7555, 0.0644, 0.6862], ["La", 0.2467, 0.9968, 0.6691], ["O", 0.5087, 0.2446, 0.6173], ["O", 0.8999, 0.5465, 0.5983], ["O", 0.2282, 0.2335, 0.4648], ["La", 0.836, 0.3691, 0.6059], ["La", 0.5776, 0.3153, 0.6708], ["O", 0.619, 0.5198, 0.5281], ["La", 0.2227, 0.7949, 0.5268], ["La", 0.0367, 0.9684, 0.7426], ["O", 0.1922, 0.1258, 0.7243], ["La", 0.2719, 0.0334, 0.783], ["O", 0.6407, 0.4687, 0.7851], ["La", 0.1054, 0.216, 0.5774], ["La", 0.0719, 0.2235, 0.6881], ["N", 0.6186, 0.4953, 0.6874], ["N", 0.8926, 0.8982, 0.9681], ["O", 0.9626, 0.8, 0.7457], ["La", 0.6232, 0.0981, 0.5937], ["La", 0.5405, 0.4786, 0.9419], ["O", 0.9, 0.1722, 0.6868], ["La", 0.9759, 0.7183, 0.5786], ["La", 0.7625, 0.8333, 0.7374], ["O", 0.293, 0.1104, 0.8371], ["O", 0.8473, 0.4918, 0.7302], ["La", 0.3263, 0.2929, 0.5161], ["La", 0.0064, 0.4899, 0.8471], ["La", 0.5218, 0.0208, 0.7409], ["O", 0.1364, 0.3235, 0.5264], ["La", 0.0863, 0.7265, 0.7908], ["O", 0.2684, 0.9828, 0.9538], ["O", 0.8328, 0.406, 0.5377], ["La", 0.8131, 0.4768, 0.484], ["O", 0.1185, 0.5769, 0.5756], ["N", 0.9586, 0.2834, 0.9503], ["N", 0.0231, 0.3492, 0.5969], ["La", 0.5388, 0.5584, 0.739], ["O", 0.9932, 0.5797, 0.6781], ["N", 0.0405, 0.8088, 0.529], ["O", 0.823, 0.5137, 0.8451], ["La", 0.4806, 0.8236, 0.5775], ["O", 0.8091, 0.7418, 0.6861], ["O", 0.1673, 0.3775, 0.6908], ["N", 0.6459, 0.1982, 0.7119], ["N", 0.9591, 0.3126, 0.8465], ["La", 0.2519, 0.0304, 0.4744], ["N", 0.3625, 0.9241, 0.6257], ["O", 0.2488, 0.4806, 0.6311], ["O", 0.1799, 0.5623, 0.8703], ["La", 0.361, 0.2773, 0.8247], ["La", 0.0538, 0.2513, 0.7925], ["O", 0.6206, 0.9164, 0.7022], ["La", 0.5381, 0.0806, 0.508], ["O", 0.3604, 0.1119, 0.5102], ["La", 0.5462, 0.7559, 0.9066], ["La", 0.789, 0.2165, 0.5267], ["O", 0.4749, 0.8306, 0.9631], ["O", 0.4202, 0.1814, 0.7673], ["O", 0.8457, 0.9916, 0.7384], ["O", 0.1046, 0.9101, 0.6891], ["La", 0.0413, 0.4881, 0.7306], ["O", 0.2007, 0.1598, 0.6365], ["O", 0.9472, 0.8006, 0.6295], ["O", 0.718, 0.254, 0.5805], ["N", 0.9997, 0.5526, 0.7909], ["N", 0.1052, 0.8018, 0.948], ["La", 0.3047, 0.5251, 0.6909], ["O", 0.7551, 0.2471, 0.7901], ["La", 0.5486, 0.2407, 0.8913], ["La", 0.8077, 0.555, 0.7833], ["La", 0.5417, 0.4935, 0.8406], ["N", 0.5399, 0.2549, 0.5211], ["N", 0.8643, 0.939, 0.8301], ["La", 0.2952, 0.1039, 0.8961], ["La", 0.9978, 0.7596, 0.6846], ["N", 0.6455, 0.9571, 0.7782], ["La", 0.0105, 0.9833, 0.521], ["La", 0.017, 0.4652, 0.5427], ["O", 0.1086, 0.1064, 0.9852], ["La", 0.0739, 0.4892, 0.6319], ["N", 0.9988, 0.3056, 0.7392], ["La", 0.8009, 0.5514, 0.6758], ["La", 0.8293, 0.3026, 0.7215], ["N", 0.5757, 0.2856, 0.951], ["O", 0.7521, 0.7489, 0.8902], ["O", 0.3633, 0.4719, 0.8379], ["La", 0.7582, 0.268, 0.9537], ["La", 0.0549, 0.2537, 0.4802], ["La", 0.5524, 0.8162, 0.802], ["O", 0.9858, 0.4273, 0.4735], ["La", 0.0599, 0.9852, 0.9425], ["La", 0.3298, 0.3059, 0.6283], ["O", 0.4336, 0.6584, 0.6825], ["O", 0.4689, 0.0917, 0.9104], ["O", 0.412, 0.3828, 0.4418], ["N", 0.3999, 0.4456, 0.7488], ["La", 0.4813, 0.8401, 0.6695], ["O", 0.3527, 0.2748, 0.8876], ["O", 0.7103, 0.0548, 0.5322], ["O", 0.4864, 0.719, 0.7601], ["La", 0.3065, 0.5419, 0.5741], ["La", 0.7277, 0.8555, 0.5205], ["O", 0.0725, 0.0666, 0.4679], ["La", 0.8407, 0.7715, 0.8364], ["N", 0.6317, 0.4505, 0.8908], ["N", 0.795, 0.7744, 0.5674], ["O", 0.9297, 0.019, 0.9005], ["La", 0.3169, 0.7832, 0.7494], ["O", 0.6125, 0.647, 0.9522], ["La", 0.2835, 0.4454, 0.904], ["La", 0.0305, 0.9655, 0.8452], ["La", 0.2676, 0.5094, 0.7841], ["La", 0.4934, 0.6261, 0.5084], ["La", 0.3108, 0.2793, 0.7314], ["La", 0.9572, 0.731, 0.4826], ["N", 0.7556, 0.3122, 0.4726], ["La", 0.7717, 0.3345, 0.844], ["O", 0.3756, 0.9299, 0.7084], ["O", 0.4176, 0.5539, 0.9063], ["N", 0.3715, 0.6942, 0.551], ["O", 0.6116, 0.9141, 0.9112], ["La", 0.5613, 0.3752, 0.5708], ["La", 0.9667, 0.1986, 0.8946], ["O", 0.7703, 0.2343, 0.8951], ["O", 0.5849, 0.7516, 0.6246], ["O", 0.1925, 0.9826, 0.5324], ["O", 0.68, 0.4864, 0.6058], ["La", 0.7899, 0.9249, 0.9141], ["N", 0.0211, 0.7755, 0.85], ["O", 0.3404, 0.7819, 0.9021], ["N", 0.5952, 0.1483, 0.4482], ["O", 0.1187, 0.086, 0.8944], ["N", 0.1746, 0.8854, 0.7732], ["O", 0.2901, 0.238, 0.5718], ["O", 0.4463, 0.4614, 0.6075], ["O", 0.2688, 0.6878, 0.8021], ["O", 0.5755, 0.7769, 0.5255], ["O", 0.4039, 0.319, 0.6818], ["La", 0.3325, 0.6654, 0.8569], ["N", 0.5414, 0.3044, 0.8318], ["La", 0.2914, 0.8076, 0.9557], ["O", 0.7658, 0.7122, 0.4788], ["O", 0.7136, 0.0544, 0.9589], ["O", 0.9146, 0.9123, 0.474], ["La", 0.7717, 0.5673, 0.9049], ["La", 0.5436, 0.5779, 0.6394], ["O", 0.3972, 0.456, 0.5297], ["La", 0.5878, 0.2911, 0.7723], ["N", 0.1639, 0.5154, 0.948], ["O", 0.5119, 0.6967, 0.8496], ["O", 0.4132, 0.9199, 0.7823], ["N", 0.1105, 0.6491, 0.4592], ["La", 0.0802, 0.6822, 0.9021], ["La", 0.5407, 0.0067, 0.9535], ["O", 0.5856, 0.578, 0.4476], ["N", 0.4931, 0.9999, 0.5617], ["O", 0.9726, 0.1695, 0.5291], ["La", 0.3318, 0.051, 0.5746], ["La", 0.5681, 0.3449, 0.4748], ["O", 0.3784, 0.4021, 0.9698], ["O", 0.8421, 0.385, 0.6648], ["O", 0.9539, 0.5558, 0.9082], ["N", 0.7164, 0.0003, 0.6305], ["O", 0.9111, 0.601, 0.5222], ["La", 0.9889, 0.4617, 0.9584], ["O", 0.7334, 0.7198, 0.7851]]}, "definitions": "The barrier for holes is the channel's valence edge less the insulator's, and that for electrons is the insulator's conduction edge less the channel's. By our own rule, the glass's valence edge passes over one filled level for every 20 anions, which in oxides usually puts it 0.2 to 0.7 eV under the highest, and with nitrogen can put it further. Its conduction edge passes over up to as many empty levels that are spread over fewer than ten atoms.", "notes_on_the_results": {"caveats": ["The channel has next to no gap in this calculation, and any that the real one has would lower the barrier for electrons."]}, "run_times": ["r²SCAN and HSE06 on the channel's crystal in our DFT code (8 atoms): 59 s on 16 vCPUs (AMD EPYC).", "melt, quench and vibrations of the glass with PET-MAD, 6 runs (92 atoms): 809 to 1,671 s each on 4 vCPUs (AMD EPYC, Intel Xeon).", "r²SCAN relaxation of the glass in our DFT code, 6 runs (92 atoms): 412 to 1,314 s each on 16 vCPUs (AMD EPYC).", "levels of the glass in our DFT code, once with HSE06 and twice with dielectric-dependent PBE0, 6 runs (92 atoms): 327 to 481 s each on 16 vCPUs (AMD EPYC).", "melt and quench of the insulator on the channel with PET-MAD, 10 runs (262 atoms): 718 to 1,520 s each on 16 vCPUs (AMD EPYC, Intel Xeon).", "r²SCAN relaxation of the stack in our DFT code, 10 runs (262 atoms): 1,442 to 2,694 s each on 16 vCPUs (Intel Xeon)."]}